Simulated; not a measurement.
{"formula": "Sr2PtAl", "space_group": "R3m", "property": "optical response and colour of a metal", "method": {"name": "r²SCAN+rVV10", "program": "dft", "known_error": "In our tests on 21 metals, its reflectance near 633 nm missed the measured one by 4 percentage points in the median, but by 19 to 28 in copper, TiN and AuAl₂, and in an earlier test by 38 in VN."}, "notes": ["The spectrum is that of independent particles, without local fields or spin–orbit coupling. The free electrons' damping isn't calculated, but taken as 0.1 eV. The transitions between bands are smeared by 0.1 eV, and their lifetimes, which would smooth peaks and dips, are left out.", "A reflectance is a flat surface's at normal incidence, and the colour is that of its mirror reflection in daylight. They and ε are means over polarisations. The film is free-standing and has that mean ε, and the sunlight is AM1.5G. The sphere is far smaller than the wavelength, and a value for a range is a mean over photon energy.", "Local fields would change ε most for light polarised perpendicular to its layers.", "The lowest plasmon is taken as the first energy at which ε₁ rises through zero with an ε₂ under 2, or under 5 if that zero is sharp. The strongest peak of energy loss can lie far higher."], "values": {"unscreened_plasma_energy_of_free_electrons_eV": 4.15, "least_unscreened_plasma_energy_over_polarisations_eV": 3.06, "polarisation_of_plasmon_and_onset": "across c", "lowest_plasmon_eV": 6.98, "interband_onset_eV": null, "reflectance_percent": {"450 nm": 52, "550 nm": 52, "633 nm": 58, "650 nm": 59}, "permittivity_at_633_nm": {"ε1": -6.0, "ε2": 7.1}, "interband_ε2": {"0.5 eV": 61, "0.75 eV": 20, "1 eV": 12, "1.25 eV": 11, "1.5 eV": 11, "2 eV": 6.6, "3 eV": 3.0, "5 eV": 3.0}, "plasmonic_quality_−ε1/ε2_at_633_nm": 0.85, "colour_CIELAB": {"L*": 77, "a*": 3, "b*": 1, "C*": 3}, "sunlight_absorbed_by_an_opaque_piece_percent": 38, "daylight_through_a_10_nm_film_percent": 51, "width_of_hyperbolic_range_eV": 0.0, "absorption_of_a_small_sphere_in_water_um2_per_um3": {"400 to 700 nm": 46, "700 to 1350 nm": 10}, "mean_interband_ε2_from_800_to_2500_nm": 19}, "structure": {"cell": {"a": 4.325, "c": 24.858}, "sites": [["Sr", "3a", 0, 0, 0], ["Sr", "3a", 0, 0, 0.1745], ["Pt", "3a", 0, 0, 0.4205], ["Al", "3a", 0, 0, 0.754]], "relaxed_in": "r²SCAN+rVV10", "starting_structure": "a calculated one from the Alexandria database"}, "ground_state": {"method": "r²SCAN+rVV10", "program": "dft", "energy_above_hull_meV_per_atom": 28, "magnetic_order": "none"}, "notes_on_the_results": {"notes": ["The free electrons' plasma energy is 4.15 eV (4.6 across c and 3.1 along c). The plasmon is given for light polarised across c, where the crystal conducts best. That polarisation's ε₁ first rises through zero at 3.48 eV, but with an ε₂ of 3.0 that is too damped to count as a plasmon. With such a loss a zero counts only if its width is under a fifth of its energy, and this one's width is 1.80 eV. The lowest zero that is sharp, or has little loss, is the plasmon at 6.98 eV. By axis, the lowest plasmons are: 6.98 eV (a zero at 3.48 eV is too damped) across c and none under 8 eV (a zero at 2.32 eV is too damped) along c.", "Up to 8 eV, the mean ε₂ of the transitions between bands has a local peak of 4.2 at 3.7 eV. For light polarised across c, the ε₂ of the transitions between bands is already over 1 at 0.3 eV, the lowest energy that is looked at, so no onset is given. A clear window, in which it stays under 1 just above the plasmon, is looked for only where the plasmon lies under 5 eV.", "At 633 nm, by axis, ε is −7.9 + 8.6i across c and −2.3 + 4.0i along c. Depending on the polarisation, it reflects 64% across c and 45% along c, a contrast of 20 points by the unrounded values.", "Between 0.5 and 5 eV, a small sphere of it in water absorbs with its most prominent peak at 3.09 eV, where its cross-section for each volume is 115 μm² per μm³ and ε is −3.0 + 2.0i for the polarisation that absorbs most. The sphere's plasmon needs ε₁ near −3.5 and a small ε₂.", "From 3.58 eV to 5.13 eV, ε₁ is negative for one polarisation and positive for another, and that is the widest of several such stretches. But to count as hyperbolic it has to be larger in size than ε₂ in both, and no such range is 0.05 eV wide. Within that stretch it comes nearest at 3.80 eV, where ε is −1.5 + 3.8i across c and 1.5 + 4.0i along c."]}, "run_times": {"this_property": ["r²SCAN+rVV10 single point with independent-particle optics (4 atoms, 500 k-points, 73 bands, k·p interpolation between the k-points): 41 s on 4 vCPUs (AMD EPYC)."]}}